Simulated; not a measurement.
{"formula": "Pd8TeSe2", "space_group": "C2/m", "property": "optical response and colour of a metal", "method": {"name": "r²SCAN", "program": "dft", "known_error": "In our tests on 21 metals, its reflectance near 633 nm missed the measured one by 4 percentage points in the median, but by 19 to 28 in copper, TiN and AuAl₂, and in an earlier test by 38 in VN."}, "notes": ["The spectrum is that of independent particles, without local fields or spin–orbit coupling. The free electrons' damping isn't calculated, but taken as 0.1 eV. The transitions between bands are smeared by 0.1 eV, and their lifetimes, which would smooth peaks and dips, are left out.", "A reflectance is a flat surface's at normal incidence, and the colour is that of its mirror reflection in daylight. They and ε are means over polarisations. The film is free-standing and has that mean ε, and the sunlight is AM1.5G. The sphere is far smaller than the wavelength, and a value for a range is a mean over photon energy.", "The lowest plasmon is taken as the first energy at which ε₁ rises through zero with an ε₂ under 2, or under 5 if that zero is sharp."], "values": {"unscreened_plasma_energy_of_free_electrons_eV": 3.49, "least_unscreened_plasma_energy_over_polarisations_eV": 2.56, "polarisation_of_plasmon_and_onset": "in the direction in which the crystal conducts best", "lowest_plasmon_eV": null, "interband_onset_eV": null, "reflectance_percent": {"450 nm": 50, "550 nm": 51, "633 nm": 56, "650 nm": 57}, "permittivity_at_633_nm": {"ε1": -3.2, "ε2": 17}, "interband_ε2": {"0.5 eV": 57, "0.75 eV": 44, "1 eV": 37, "1.25 eV": 34, "1.5 eV": 25, "2 eV": 17, "3 eV": 13, "5 eV": 5.5}, "plasmonic_quality_−ε1/ε2_at_633_nm": 0.18, "colour_CIELAB": {"L*": 77, "a*": 3, "b*": 2, "C*": 3}, "sunlight_absorbed_by_an_opaque_piece_percent": 42, "daylight_through_a_10_nm_film_percent": 28, "width_of_hyperbolic_range_eV": 0.0, "absorption_of_a_small_sphere_in_water_um2_per_um3": {"400 to 700 nm": 17, "700 to 1350 nm": 4.9}, "mean_interband_ε2_from_800_to_2500_nm": 38}, "structure": {"cell": {"a": 14.392, "b": 4.267, "c": 6.568, "beta": 115.66}, "sites": [["Pd", "4i", 0.0885, 0, 0.4588], ["Pd", "4i", 0.1778, 0, 0.9535], ["Pd", "4i", 0.3139, 0, 0.7069], ["Pd", "4i", 0.4637, 0, 0.2028], ["Te", "2a", 0, 0, 0], ["Se", "4i", 0.3223, 0, 0.3364]], "relaxed_in": "r²SCAN", "starting_structure": "a calculated one from the Alexandria database"}, "ground_state": {"method": "r²SCAN", "program": "dft", "energy_above_hull_meV_per_atom": 72, "magnetic_order": "none"}, "notes_on_the_results": {"notes": ["The free electrons' plasma energy is 3.49 eV (4.0 along c, 3.7 along b and 2.6 perpendicular to the bc plane). The plasmon is given for light polarised in the direction in which the crystal conducts best. That polarisation's ε₁ first rises through zero at 2.33 eV, but with an ε₂ of 15 that is too damped to count as a plasmon. That polarisation has no plasmon up to 24 eV.", "For light polarised in the direction in which the crystal conducts best, the ε₂ of the transitions between bands is already over 1 at 0.3 eV, the lowest energy that is looked at, so no onset is given.", "At 633 nm, depending on the polarisation, the reflectance runs from 55 to 57%, a contrast of 2 points.", "The absorption of a small sphere of it in water has no strong, clear peak between 0.5 and 5 eV, but rises to 78 μm² per μm³ by 5 eV. The sphere's plasmon needs ε₁ near −3.5 and a small ε₂.", "From 0.48 eV to 1.91 eV, ε₁ is negative for one polarisation and positive for another, and that is the widest of several such stretches. But to count as hyperbolic it has to be larger in size than ε₂ in both, and no such range is 0.05 eV wide. Within that stretch it comes nearest at 0.80 eV, where ε is −15 + 44i along b and 12 + 36i nearly perpendicular to the bc plane."]}, "run_times": {"this_property": ["r²SCAN single point with independent-particle optics (11 atoms, 320 k-points, 80-point k-mesh for the optics, 193 bands, k·p interpolation between the k-points): 67 s on 16 vCPUs (Intel Xeon)."]}}